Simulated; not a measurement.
{"formula": "Ag4Al5", "space_group": "Cm", "property": "plasma frequency and Fermi velocity", "method": {"name": "r²SCAN", "program": "The DFT code and BoltzTraP2 26.3.1", "known_error": "In our tests on 28 metals, its plasma frequencies missed the measured ones by 13% in the median and were mostly too high, most of all in the magnets Fe and FeSn, at 1.7 and 2.6 times the measured."}, "notes": ["BoltzTraP2 interpolated the bands from 2896 irreducible k-points. The sums over the Fermi surface are at 300 K, without spin–orbit coupling. The plasma frequency is Drude's, unscreened. All electrons are taken to have one mean free path λ, which isn't calculated. Correlations that make electrons heavier are left out."], "structure": {"cell": {"a": 9.449, "b": 3.949, "c": 8.311, "beta": 107.49}, "sites": [["Ag", "2a", 0, 0, 0], ["Ag", "2a", 0.0015, 0, 0.3495], ["Ag", "2a", 0.3299, 0, 0.1217], ["Ag", "2a", 0.668, 0, 0.8787], ["Al", "2a", 0.0023, 0, 0.6709], ["Al", "2a", 0.3289, 0, 0.4495], ["Al", "2a", 0.3413, 0, 0.7842], ["Al", "2a", 0.6591, 0, 0.2188], ["Al", "2a", 0.6701, 0, 0.5574]], "relaxed_in": "r²SCAN", "starting_structure": "a calculated one from the Alexandria database"}, "values": {"plasma_frequency_eV": 6.62, "rms_fermi_velocity_1e5_m_per_s": 9.72, "resistivity_times_mean_free_path_1e-16_ohm_m2": 11.6, "lowest_plasma_frequency_eV": 5.81, "highest_plasma_frequency_eV": 7.19, "resistivity_times_mean_free_path_along_best_axis_1e-16_ohm_m2": 10.1, "resistivity_times_mean_free_path_along_worst_axis_1e-16_ohm_m2": 13.3}, "ground_state": {"method": "r²SCAN", "program": "dft", "energy_above_hull_meV_per_atom": 37, "magnetic_order": "none"}, "notes_on_the_results": {"notes": ["The plasma frequency is 7.19 eV along b, 6.79 at 3° from the normal to the bc plane and 5.81 at 3° from c, with a root mean square of 6.62. On their own k-mesh, these sums have 0.29 states per eV and atom at the Fermi level.", "The resistivity times λ is 10.1 × 10⁻¹⁶ Ω m² along b, 11.9 normal to the bc plane and 13.3 along c, with a harmonic mean of 11.6."]}, "run_times": {"this_property": ["r²SCAN single point with band energies, 9 runs (9 atoms, 320 k-points): from 9 s (bands at 163 k-points) to 38 s (bands at 1,171 k-points) on 16 vCPUs, summing to 2.8 min.", "BoltzTraP2, band interpolation and Boltzmann transport, 4 runs (9 atoms, 6 bands): from 14 s (163 irreducible k-points) to 45 s (2,896 irreducible k-points) on 4 vCPUs (Intel Xeon), summing to 96 s.", "Together these used 51 vCPU-minutes."]}}